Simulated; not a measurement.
{"step": "SiH2I2* → SiHI2* + H*", "face": "tetragonal WSi₂(112)", "about": "Part of a network of reactions for the thermal atomic layer deposition of WSi2 on itself. The slab was cut from the crystal at rev-vdW-DF2's lattice (a = 3.226, c = 7.858 Å), and is 8.4 Å thick, with its lowest 57% of atoms held and Si outermost. In rev-vdW-DF2 it had the lowest surface energy of 19 endings of 9 low-index faces that aren't polar, each in its smallest cell, at chemical potentials midway between those of the film's equilibria with its two neighbouring solids. In rev-vdW-DF2's tests of this slab with Cl, CO and an adatom, a finer k-mesh than the energies' moved an energy of adsorption by up to 0.005 eV (0.3%), a wider cell (where the site was the same) by 0.04 eV (2.4%), and more held layers by 0.09 eV (5.5%), where the percentages are of those energies' mean size. Its outer atoms shift off their symmetric places, in patterns that lie within 0.02 eV a cell of one another. The film is taken to be this form of the crystal, though it may grow in another, or be amorphous.", "method": "Plane-wave PAW DFT in our DFT code. rev-vdW-DF2 made the structures and vibrations, from starts that learned potentials proposed, and r²SCAN+rVV10, optB88-vdW and RPBE are single points on those structures. optB88-vdW is close kin to rev-vdW-DF2, so their agreement shows little, and RPBE has no dispersion, so it binds large fragments too weakly. A star marks what is adsorbed. Each fragment is alone in its cell on a clean face, where a film that grows is crowded and rough. Energies are electronic, with no zero-point energy unless they say so. The slab is W24Si60, with its lowest 48 atoms held, in a cell of 1.24 nm² by 27.5 Å, with a dipole correction. Its k-mesh is 2×2 shifted for structures and 3×3 for energies, which are extrapolated from a Gaussian smearing of 0.2 eV. Each energy had a search for lower electronic states. rev-vdW-DF2's also tested for a magnet, and the other methods have spin only where it found one. Wavenumbers are with the slab held still, so by the reduced mass the stretch of a bond to one of its atoms is too low, by up to about half where that atom is much the lighter. Reactants and products are each at their lowest found, and apart, from runs that aren't among those timed here. For a metal complex that any cycle doses, a whole silane, H2, O2, O3 and N2O, that is only among the forms in which it lands from the gas. Free molecules and solids were relaxed in rev-vdW-DF2 too, in cells and meshes of their own, and each method has one cutoff for them and the slab. Atoms count as bonded within 1.22 times the sum of their covalent radii plus 0.1 Å, and hollows of different stacking aren't told apart.", "search": "The learned potential PET-MAD began 36 scans and 80 guesses with the bonds half made, and refined the lowest, which it also tried at 24 other places. Another learned potential climbed from 32 copies of the lowest tops. DFT tried 3 of the lowest paths, and a lower one may exist. Moves between sites and conformers are taken to be faster than the step. One calculator jumped between all these structures, which is the likely cause of any warning on its trajectory's energy.", "known_errors": ["Against 15 barriers of small molecules on Ru, Rh, Ir and NiAl, derived from measurements (three are those of functionals that match molecular beams, one of them RPBE), the mean absolute error was 0.41 eV (46% of the mean size) in rev-vdW-DF2, 0.50 (55%) in r²SCAN+rVV10, 0.35 (39%) in optB88-vdW and 0.16 (18%) in RPBE. On average rev-vdW-DF2 put the 7 from the gas 0.56 eV (77%) too low, the 5 splittings on the surface 0.29 eV (31%) too low and the 3 recombinations 0.28 eV (22%) too high. In rev-vdW-DF2, 29 differences between them of over 0.2 eV (0.87 on average) were 58% off, and 86% had the right sign. So rev-vdW-DF2 missed our pass mark (0.2 eV and 25%, with differences under 50% off and 85% right in sign). RPBE met it. Trends between faces are barely tested. No measured case had a halogen, a precursor or a large ligand, or was on Mo or a silicide.", "A random 162 steps were searched again on PET-MAD alone, about three times as hard and from another seed. In rev-vdW-DF2 its top was over 0.1 eV lower (about 14% of a typical barrier) in 24, and that much higher in 11. Only 10 of the lower ones were converged saddles that lead to the products, and those were at most 0.5 eV lower.", "As a test of the program alone, VASP made r²SCAN+rVV10 single points on the same structures for 1099 steps of smaller fragments without spin. Its barriers differed from our DFT code's by a mean 0.004 eV (0.6% of their mean size), and by at most 0.03."], "outcome": "The top is a saddle that was converged on DFT's forces, with a negative curvature along its mode. DFT relaxations from its two sides gave the structures before and after it. Those could stop at 0.05 eV/Å, so either may be a shelf and no true minimum.", "top_above_the_reactants_eV": {"rev-vdW-DF2": 0.18, "r²SCAN+rVV10": 0.25, "optB88-vdW": 0.22, "RPBE": 0.28, "range": "0.10 eV, 43% of their mean size (0.07 eV without RPBE)"}, "top_above_the_free_molecule_eV": {"rev-vdW-DF2": -0.45, "r²SCAN+rVV10": -0.41, "optB88-vdW": -0.48, "RPBE": 0.46, "range": "0.94 eV, 209% of their mean size (0.07 eV without RPBE)", "signs": "differ, but only by RPBE's"}, "reaction_energy_eV": {"rev-vdW-DF2": -1.31, "r²SCAN+rVV10": -1.46, "optB88-vdW": -1.31, "RPBE": -1.27, "range": "0.19 eV, 14% of their mean size (0.15 eV without RPBE)", "signs": "agree"}, "rates": {"about": "By transition-state theory, at kT/h over the highest in free energy of the top and the two sides, with no tunnelling, diffusion or count of equivalent paths. Where two fragments meet, a constant is per site, and is to be multiplied by both coverages. The adsorbate's atoms vibrate harmonically on a rigid slab, with imaginary modes and those under 50 cm⁻¹ raised to that, which understates the entropy of what is loosely bound.", "°C": [200, 300, 400], "forward": {"rev-vdW-DF2_zero_point_change_to_the_top_eV": -0.06, "rev-vdW-DF2_prefactor_over_the_top_at_300_°C_per_s": "2.5e+12", "log10_rate_constant_per_s": {"rev-vdW-DF2": [11.1, 11.3, 11.5], "r²SCAN+rVV10": [10.4, 10.8, 11.1], "optB88-vdW": [10.7, 11.0, 11.3], "RPBE": [10.1, 10.5, 10.8], "range": [1.0, 0.8, 0.7], "range_without_RPBE": [0.7, 0.5, 0.4]}}, "backward": {"rev-vdW-DF2_zero_point_change_to_the_top_eV": -0.05, "rev-vdW-DF2_prefactor_over_the_top_at_300_°C_per_s": "6.6e+12", "log10_rate_constant_per_s": {"rev-vdW-DF2": [-2.6, 0.1, 2.0], "r²SCAN+rVV10": [-4.9, -1.8, 0.4], "optB88-vdW": [-3.0, -0.2, 1.7], "RPBE": [-3.2, -0.4, 1.6], "range": [2.3, 1.9, 1.6], "range_without_RPBE": [2.3, 1.9, 1.6]}}, "from_the_gas": {"about": "Of an ideal gas that is trapped at every collision, and then either leaves or takes this step, on 15 sites a nm².", "collisions_per_site_and_s_at_10_Pa": [4800.0, 4400.0, 4000.0], "log10_chance_per_collision": {"rev-vdW-DF2": [-0.1, -0.5, -0.9], "r²SCAN+rVV10": [-0.3, -0.7, -1.1], "optB88-vdW": [-0.1, -0.3, -0.7], "RPBE": [-9.3, -8.3, -7.6], "range": [9.2, 8.0, 6.9], "range_without_RPBE": [0.2, 0.4, 0.4]}}}, "in_rev-vdW-DF2": {"apart": {"SiH2I2*": "no bond to the slab", "H*": "H to 1 Si", "SiHI2*": "Si to 1 Si"}, "along_the_path": {"before": {"eV_against_the_top_on_the_structures_mesh": -0.14, "parting_Si2–H4_Å": 1.49, "bonded": "no bond to the slab"}, "top": {"eV_against_the_top_on_the_structures_mesh": 0.0, "parting_Si2–H4_Å": 1.58, "bonded": "I to 1 Si"}, "after": {"eV_against_the_top_on_the_structures_mesh": -1.02, "parting_Si2–H4_Å": 3.19, "bonded": "I to 1 Si (×2); Si to 1 Si; H to 1 Si"}}, "at_the_top": {"bonds_to_the_slab_Å": {"I1–Si(s)": [2.91]}, "own_bonds_Å": {"I1–Si2": 2.58, "Si2–H3": 1.5, "Si2–H4": 1.58, "Si2–I5": 2.48}, "bader_charge_e": -0.11, "bader_charges_e": {"I1": -0.35, "Si2": 1.85, "H3": -0.62, "H4": -0.53, "I5": -0.46}, "work_function_eV": {"clean": 4.63, "with_it": 4.39}, "largest_move_of_a_slab_atom_Å": 0.07, "wavenumbers_cm-1": "151i 20 22 27 38 63 77 232 327 504 601 713 862 1312 2118", "structure_Å": "I1 0.00 0.00 2.85; Si2 1.06 -2.35 2.82; H3 1.68 -2.31 4.18; H4 2.22 -2.67 1.78; I5 -0.68 -4.10 2.98; Si(s) -0.03 0.16 -0.05"}}, "notes": ["SiH2I2* is taken as it lands from the gas, with no full bond from its Si to the slab. A form with one may be much lower, and may be the one in which it lands on another face.", "In RPBE the reactant lies above the free molecule at this structure, so that method's rates here mean little."], "run_times": ["a search for a fragment's poses with the learned potential PET-MAD (89 atoms): 413 s on 16 vCPUs (AMD EPYC).", "a search for a step's saddles with the learned potential PET-MAD (89 atoms): 2,688 s on 16 vCPUs (Intel Xeon).", "rev-vdW-DF2 search for a saddle and its ends in our DFT code, with the learned potential PET-MAD choosing the steps, 2 runs (89 atoms): 1,463 to 2,203 s each on 16 vCPUs (AMD EPYC, Intel Xeon).", "rev-vdW-DF2 relaxation of a slab in our DFT code (84 atoms): 26 s on 16 vCPUs (AMD EPYC).", "rev-vdW-DF2 single point on a slab in our DFT code, with a search for lower electronic states, 3 runs (84 to 89 atoms): 15 to 298 s each on 16 vCPUs (AMD EPYC).", "r²SCAN+rVV10 single point on a slab in our DFT code, with a search for lower electronic states, 2 runs (84 to 89 atoms): 90 to 107 s each on 16 vCPUs (AMD EPYC).", "optB88-vdW single point on a slab in our DFT code, with a search for lower electronic states, 2 runs (84 to 89 atoms): 30 to 38 s each on 16 vCPUs (AMD EPYC).", "RPBE single point on a slab in our DFT code, with a search for lower electronic states, 2 runs (84 to 89 atoms): 39 to 93 s each on 16 vCPUs (Intel Xeon).", "searches for saddles and their ends with a learned potential, and not DFT (89 atoms): 24 s on one shared H100.", "rev-vdW-DF2 force constants of an adsorbate by finite differences in our DFT code (89 atoms): 536 s on 16 vCPUs (Intel Xeon)."]}